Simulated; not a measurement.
{"material": "amorphous SiO₂/largely crystalline HfO₂ with an oxide layer of 75% Gd and 25% In", "family": "dipole layers between amorphous silica and largely crystalline hafnia", "design": {"dopant": "Gd", "codopant": "In", "share": 25}, "added_cations_1e14_per_cm2": {"Gd": 5.44, "In": 1.81}, "method": "Learned potentials made this structure. NEP89 quenched the two films, and PET-MAD relaxed them, and then, with every mass set to 25 u, melted the middle of the stack at 5000 K, held it at 3200 K for 4.5 ps, cooled it to 1400 K in 9 ps and then to 100 K, and relaxed it. r²SCAN in VASP at 420 eV (PAW, Γ point, dipole correction) then relaxed it for up to 12 steps, towards 0.12 eV/Å. Atoms tagged 0 stayed where the potentials put them, and those tagged 2 moved as one body. A threshold shift is the vacuum step of a blank, which is the same stack with a layer of HfO₂, less this stack's. The learned potential is poor for open 4f shells, so it melted Y in place of Gd, and only the DFT relaxation tells the two apart. There Gd is trivalent, with its 4f electrons held in the core, so their levels are left out of the gap. Our DFT code has no PAW file of Eu, Gd or Yb with 4f in the core, so VASP calculated these cells. The undoped ones are our DFT code's.", "check_against_measurements": "This method missed its check: for six elements, differences between mean shifts were 0.32 V off, where 0.25 was allowed and predicting no change gives 0.44. That supports a large change's direction, and not its size. The other quantities are unchecked. Measured with Gd alone, in other stacks: about −0.35 V from a cap of unknown dose, though +0.11 V without the gate's silicon overlayer (Caraveo-Frescas et al., Applied Physics Letters, 2012). No measured shift was compared for In.", "limits": "There is no silicon channel, gate metal or fixed charge, and the layer was put at the interface by hand. The potentials have no explicit long-range electrostatics. PET-MAD's energies favour large dipoles more than r²SCAN's do, so it probably exaggerates differences between layers. The slab's free faces can set its gap. The melt's height is fixed by an assumed volume for each oxide, which the added thickness mostly repeats.", "note": "This is one small glass. Its step scatters from glass to glass by 0.6 to 1.2 V, depending on the layer, so only the mean of many is a prediction. A state's shares are of its weight inside VASP's PAW spheres, and another division would give other shares.", "zero_of_the_shifts": "The blank only adds HfO₂ to HfO₂, which should shift nothing, yet its vacuum step lies 0.26 ± 0.05 V from that of the stack with no layer, for an unknown cause. So the zero of these shifts is unsure by about that much, and those from the blank were mostly more negative than the measured ones.", "threshold_shift_of_all_cells_V": {"mean": -0.324, "standard_error": 0.075, "cells": 127, "mean_from_the_stack_with_no_layer": -0.064}, "r2SCAN": {"vacuum_step_hafnia_less_silica_eV": -1.961, "slab_gap_eV": 3.639, "highest_filled_state_shares": {"O": 0.93, "Si": 0.0, "Hf": 0.02, "Gd": 0.03, "In": 0.02}, "lowest_empty_state_shares": {"O": 0.35, "Si": 0.02, "Hf": 0.1, "Gd": 0.08, "In": 0.45}, "threshold_shift_V": 0.461, "largest_force_left_eV_per_angstrom": 0.204, "dopants": {"Gd": {"effective_coordination_number": 5.55, "oxygen_bond_angstrom": 2.287, "share_of_its_oxygens_on_Si": 0.35, "share_of_its_oxygens_on_Hf": 0.69}, "In": {"effective_coordination_number": 4.22, "oxygen_bond_angstrom": 2.116, "share_of_its_oxygens_on_Si": 0.56, "share_of_its_oxygens_on_Hf": 0.44}}, "Si_O_Si_bridges": 41, "oxygens_on_one_Si": 15, "O_O_bonds": 0}, "structure_from_the_learned_potentials": {"cell_angstrom": [10.5, 10.5, 29.0], "elements": "O Si O O O O Si O O O Si O O O Si O O Si O Si O Si O O O Si O Si Si O Si Si O O O O Si O O O O O Si O O O O O Si Si Si Si O O O O O O O O Si O O Si Si Si O O Si O Si O O Hf O Hf Hf Hf Hf O Hf O Hf Hf O O Hf O Hf O Hf O Hf O O Hf O O O Hf O Hf O O O O O O O O O O Hf O O O O O O O O O O O Hf Hf Hf O Hf O O Hf O O O O Hf O Hf O Hf O O O O Gd O O Gd In O Gd O O O Gd Gd O In O Gd O O O", "tags": "01010000100110100100010101110100001000111101111011010101101111101001001111221122122112121211222211111221222112212122211112221221111212111222212111111111111111111111", "positions_angstrom": [[2.121, 7.28, 5.244], [6.062, 8.53, 9.944], [10.264, 1.556, 7.979], [3.2, 10.334, 18.143], [2.691, 8.242, 7.734], [8.355, 8.876, 6.799], [4.831, 10.38, 6.128], [0.05, 10.174, 6.018], [5.786, 0.871, 12.437], [6.27, 8.581, 8.367], [0.687, 0.964, 6.756], [1.529, 8.504, 12.306], [1.555, 2.583, 9.888], [10.127, 7.461, 5.615], [0.724, 7.406, 11.433], [0.096, 8.623, 8.031], [5.405, 4.219, 6.394], [4.767, 5.96, 10.104], [1.073, 3.748, 7.584], [0.381, 2.865, 8.738], [3.674, 9.359, 5.55], [8.848, 2.917, 11.087], [3.021, 3.514, 5.721], [7.231, 7.848, 10.84], [0.8, 4.905, 5.26], [4.632, 0.738, 18.515], [6.261, 5.579, 13.533], [4.729, 2.016, 12.86], [0.868, 6.426, 5.828], [5.512, 3.387, 12.511], [1.425, 3.586, 6.009], [3.498, 0.993, 8.351], [4.831, 1.484, 5.654], [4.603, 10.494, 7.72], [6.084, 10.104, 10.317], [6.742, 6.724, 6.637], [9.913, 8.779, 6.569], [4.023, 2.496, 7.953], [3.354, 0.721, 9.912], [3.732, 4.744, 14.27], [7.992, 9.938, 12.145], [8.022, 4.166, 11.845], [6.857, 8.356, 6.881], [3.41, 5.316, 10.697], [10.484, 10.33, 13.726], [9.613, 3.388, 9.677], [6.016, 5.435, 10.959], [1.055, 6.288, 7.447], [5.249, 5.135, 14.762], [6.507, 4.616, 12.206], [1.317, 7.613, 8.337], [8.251, 8.313, 12.014], [0.813, 2.128, 5.606], [9.701, 7.933, 11.389], [2.126, 0.716, 7.498], [3.3, 2.278, 11.979], [1.284, 0.508, 11.519], [6.137, 9.443, 5.885], [7.717, 1.744, 10.777], [1.326, 7.301, 9.925], [1.347, 10.022, 12.823], [9.889, 2.427, 12.166], [5.042, 6.381, 15.778], [5.452, 5.758, 7.008], [6.951, 0.446, 11.389], [3.242, 7.932, 6.216], [4.287, 6.706, 6.401], [4.743, 7.602, 10.202], [4.372, 2.923, 6.41], [5.309, 5.519, 8.614], [2.322, 1.528, 10.862], [0.794, 6.012, 12.306], [2.696, 7.475, 18.176], [8.066, 6.175, 18.367], [2.747, 3.594, 21.735], [4.498, 5.008, 22.22], [7.806, 3.961, 16.274], [9.629, 3.486, 19.6], [4.497, 10.256, 22.234], [6.252, 6.12, 21.94], [6.306, 8.764, 19.588], [9.746, 3.591, 21.739], [0.997, 5.006, 22.22], [2.966, 8.87, 19.574], [6.449, 4.771, 18.066], [2.747, 0.868, 21.938], [9.634, 8.704, 19.643], [4.496, 8.882, 23.706], [2.397, 3.957, 15.7], [7.993, 3.633, 23.693], [0.972, 0.884, 17.636], [5.153, 9.441, 15.38], [9.748, 2.34, 23.322], [2.747, 8.842, 21.75], [4.494, 3.636, 23.691], [0.998, 10.254, 22.234], [9.969, 1.663, 18.809], [7.929, 7.53, 19.93], [8.072, 6.057, 16.18], [9.801, 9.707, 15.543], [3.068, 4.475, 17.624], [7.999, 5.006, 22.224], [0.997, 6.44, 23.751], [8.078, 10.074, 20.059], [4.498, 1.197, 23.751], [6.244, 3.596, 21.736], [6.245, 8.844, 21.751], [1.955, 1.996, 18.985], [8.032, 4.826, 20.119], [0.998, 1.196, 23.752], [1.0, 3.635, 23.691], [9.941, 1.148, 16.214], [2.748, 7.587, 23.33], [7.432, 2.012, 16.778], [8.003, 6.44, 23.754], [9.747, 0.863, 21.943], [6.25, 0.869, 21.94], [0.948, 4.477, 20.004], [9.968, 7.042, 18.502], [4.675, 2.201, 19.367], [1.014, 9.562, 19.931], [9.749, 6.118, 21.936], [9.746, 8.84, 21.749], [4.497, 6.441, 23.75], [6.197, 3.545, 19.652], [7.996, 10.254, 22.236], [6.248, 2.344, 23.321], [9.152, 4.341, 17.869], [2.76, 3.629, 19.495], [1.51, 3.597, 13.826], [1.039, 5.383, 15.765], [2.748, 2.345, 23.32], [4.562, 10.193, 20.097], [2.746, 6.12, 21.935], [9.066, 3.846, 14.766], [9.472, 9.69, 17.872], [8.187, 0.796, 18.212], [7.998, 1.195, 23.756], [9.749, 7.586, 23.33], [0.998, 8.882, 23.706], [6.249, 7.589, 23.332], [4.654, 7.654, 19.76], [7.993, 8.88, 23.707], [4.622, 1.37, 16.978], [5.981, 3.899, 15.461], [6.722, 7.896, 15.439], [1.833, 2.063, 16.154], [2.575, 10.45, 13.699], [10.436, 2.185, 14.18], [6.14, 0.799, 15.623], [1.252, 9.631, 16.497], [4.588, 6.208, 18.051], [10.152, 7.754, 15.329], [6.539, 7.585, 17.829], [7.741, 2.29, 19.567], [3.302, 0.048, 15.656], [9.733, 5.925, 14.25], [4.508, 1.748, 14.423], [2.486, 4.655, 12.367], [4.495, 4.78, 20.048], [0.967, 7.194, 16.954], [7.812, 9.882, 15.638], [6.179, 10.466, 18.325], [8.125, 7.584, 13.456]]}, "structure_after_r2SCAN": {"cell_angstrom": [10.5, 10.5, 29.0], "elements": "O Si O O O O Si O O O Si O O O Si O O Si O Si O Si O O O Si O Si Si O Si Si O O O O Si O O O O O Si O O O O O Si Si Si Si O O O O O O O O Si O O Si Si Si O O Si O Si O O Hf O Hf Hf Hf Hf O Hf O Hf Hf O O Hf O Hf O Hf O Hf O O Hf O O O Hf O Hf O O O O O O O O O O Hf O O O O O O O O O O O Hf Hf Hf O Hf O O Hf O O O O Hf O Hf O Hf O O O O Gd O O Gd In O Gd O O O Gd Gd O In O Gd O O O", "tags": "01010000100110100100010101110100001000111101111011010101101111101001001111221122122112121211222211111221222112212122211112221221111212111222212111111111111111111111", "positions_angstrom": [[2.121, 7.28, 5.244], [6.11, 8.64, 9.949], [10.264, 1.556, 7.979], [3.615, 10.692, 18.052], [2.691, 8.242, 7.734], [8.355, 8.876, 6.799], [4.831, 10.38, 6.128], [0.05, 10.174, 6.018], [5.933, 1.038, 12.457], [6.27, 8.581, 8.367], [0.687, 0.964, 6.756], [1.62, 8.634, 12.27], [1.589, 2.617, 9.859], [10.127, 7.461, 5.615], [0.831, 7.528, 11.406], [0.096, 8.623, 8.031], [5.405, 4.219, 6.394], [4.852, 6.063, 10.082], [1.073, 3.748, 7.584], [0.381, 2.865, 8.738], [3.674, 9.359, 5.55], [8.911, 3.016, 11.068], [3.021, 3.514, 5.721], [7.308, 8.003, 10.846], [0.8, 4.905, 5.26], [5.064, 1.105, 18.399], [6.488, 5.798, 13.416], [4.867, 2.221, 12.786], [0.868, 6.426, 5.828], [5.668, 3.574, 12.428], [1.425, 3.586, 6.009], [3.498, 0.993, 8.351], [4.831, 1.484, 5.654], [4.603, 10.494, 7.72], [6.139, 10.224, 10.305], [6.742, 6.724, 6.637], [9.913, 8.779, 6.569], [4.023, 2.496, 7.953], [3.386, 0.733, 9.912], [3.957, 5.061, 14.194], [8.138, 10.114, 12.055], [8.167, 4.321, 11.771], [6.857, 8.356, 6.881], [3.517, 5.405, 10.677], [10.903, 10.532, 13.864], [9.664, 3.458, 9.663], [6.161, 5.595, 10.872], [1.055, 6.288, 7.447], [5.477, 5.456, 14.666], [6.666, 4.794, 12.121], [1.317, 7.613, 8.337], [8.398, 8.494, 11.94], [0.813, 2.128, 5.606], [9.816, 8.065, 11.286], [2.126, 0.716, 7.498], [3.482, 2.432, 11.855], [1.423, 0.689, 11.617], [6.137, 9.443, 5.885], [7.753, 1.892, 10.711], [1.417, 7.332, 9.915], [1.646, 10.145, 12.84], [9.903, 2.473, 12.174], [5.334, 6.742, 15.644], [5.452, 5.758, 7.008], [7.032, 0.587, 11.345], [3.242, 7.932, 6.216], [4.287, 6.706, 6.401], [4.803, 7.703, 10.226], [4.372, 2.923, 6.41], [5.309, 5.519, 8.614], [2.434, 1.645, 10.844], [0.918, 6.153, 12.303], [3.096, 7.813, 18.108], [8.488, 6.511, 18.247], [3.197, 3.987, 21.567], [4.947, 5.402, 22.053], [8.036, 4.297, 16.202], [10.053, 3.823, 19.44], [4.947, 10.649, 22.066], [6.701, 6.514, 21.773], [6.76, 9.151, 19.432], [10.196, 3.984, 21.571], [1.447, 5.399, 22.053], [3.4, 9.228, 19.437], [6.868, 5.107, 17.953], [3.197, 1.262, 21.77], [10.039, 9.003, 19.526], [4.946, 9.275, 23.538], [2.746, 4.085, 15.614], [8.443, 4.026, 23.526], [1.414, 1.111, 17.733], [5.492, 9.778, 15.338], [10.198, 2.733, 23.155], [3.196, 9.236, 21.583], [4.944, 4.03, 23.524], [1.448, 10.647, 22.066], [10.4, 1.941, 18.823], [8.338, 7.875, 19.801], [8.409, 6.356, 16.087], [10.189, 9.903, 15.645], [3.406, 4.804, 17.483], [8.449, 5.399, 22.056], [1.447, 6.834, 23.584], [8.515, 10.427, 19.935], [4.948, 1.59, 23.583], [6.694, 3.989, 21.569], [6.695, 9.237, 21.583], [2.398, 2.335, 18.955], [8.473, 5.181, 19.975], [1.448, 1.589, 23.585], [1.45, 4.028, 23.524], [10.246, 1.366, 16.37], [3.197, 7.98, 23.162], [7.798, 2.336, 16.595], [8.453, 6.833, 23.587], [10.197, 1.256, 21.775], [6.699, 1.262, 21.773], [1.378, 4.848, 19.839], [10.387, 7.313, 18.435], [5.115, 2.571, 19.245], [1.428, 9.98, 19.706], [10.198, 6.512, 21.769], [10.195, 9.233, 21.582], [4.947, 6.835, 23.582], [6.625, 3.887, 19.526], [8.446, 10.647, 22.068], [6.698, 2.737, 23.154], [9.537, 4.648, 17.72], [3.182, 3.992, 19.364], [1.819, 3.618, 13.78], [1.335, 5.451, 15.641], [3.198, 2.738, 23.152], [5.009, 10.574, 19.952], [3.196, 6.514, 21.768], [9.246, 4.112, 14.671], [9.716, 9.87, 17.774], [8.665, 1.156, 17.995], [8.448, 1.588, 23.588], [10.199, 7.98, 23.162], [1.447, 9.275, 23.538], [6.699, 7.982, 23.164], [5.096, 8.064, 19.628], [8.442, 9.274, 23.54], [4.996, 1.738, 16.87], [6.195, 4.241, 15.431], [7.059, 8.24, 15.328], [2.161, 2.253, 16.18], [3.038, 10.386, 13.538], [10.586, 2.396, 14.182], [6.47, 1.11, 15.524], [1.609, 9.879, 16.538], [4.993, 6.562, 17.94], [10.514, 7.973, 15.344], [6.96, 7.926, 17.718], [8.155, 2.673, 19.318], [3.579, 0.332, 15.56], [9.941, 6.186, 14.199], [4.602, 2.088, 14.358], [2.64, 4.821, 12.362], [4.922, 5.15, 19.898], [1.409, 7.253, 16.879], [8.205, 10.231, 15.517], [6.619, 10.839, 18.176], [8.358, 7.816, 13.411]]}, "run_times": ["melt and quench of 2 cells with the learned potential PET-MAD, 64 runs (164 atoms): 2,525 to 8,018 s each on 4 vCPUs (AMD EPYC, Intel Xeon).", "r²SCAN relaxation in VASP, 128 runs (164 atoms): 1,011 to 12,956 s each on 16 vCPUs (AMD EPYC, Intel Xeon).", "HSE06 single point in VASP, 4 runs (164 atoms): 1,352 to 2,880 s each on 16 vCPUs (AMD EPYC)."]}